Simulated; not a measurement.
{"formula": "C6H6Li2O6", "space_group": "C2/m", "property": "relaxed structure and formation energy", "method": {"name": "r²SCAN+rVV10", "program": "dft", "known_error": "On molecular and organic crystals with hydrogen in our tests, none with a Hubbard U, it put 14 formation energies 0.1 eV per atom below their measured enthalpies, and made volumes 5% too small, on average. Its competing phases and elements may have used any of our builds. Put on one zero, their energies agreed within 0.13 meV per atom in nine of ten, but about one magnetic run in fifty ended in another state."}, "notes": ["A learned potential took the relaxation's first steps, and DFT finished it. No distortion of lower symmetry was looked for, except any that an order of spins or orbitals brings, so the crystal may be unstable against one.", "The hull is built from a list of measured and predicted phases of these elements, in the same method. Most of those were relaxed by a learned potential and then loosely by DFT, which in a few left the potential's cell as it was.", "The formation energy leaves out zero-point energy, which matters with so much hydrogen.", "An organic compound can lie far above the hull and still keep, since its bonds change only over high barriers.", "The groups are judged by their atoms' distances, and leave out bonds to metals.", "A label such as Li1 counts that element's sites, in the structure's order.", "The formation energy is relative to bcc Li, H₂ molecules, graphite and O₂ molecules.", "Our list of phases has no other structure of this formula, so none was compared.", "The gap in r²SCAN+rVV10 is typically 20 to 30% too narrow, by our tests."], "structure": {"cell": {"a": 15.827, "b": 6.237, "c": 7.889, "beta": 116.31}, "sites": [["Li", "4i", 0.101, 0, 0.0493], ["Li", "4i", 0.2828, 0, 0.9333], ["H", "4i", 0.1649, 0, 0.5212], ["H", "4i", 0.4874, 0, 0.1684], ["H", "8j", 0.175, 0.3175, 0.2933], ["H", "8j", 0.2445, 0.174, 0.2476], ["C", "4i", 0.0165, 0, 0.336], ["C", "4i", 0.0832, 0, 0.6795], ["C", "4i", 0.0948, 0, 0.5143], ["C", "4i", 0.4112, 0, 0.3355], ["C", "4i", 0.4179, 0, 0.5345], ["C", "4i", 0.493, 0, 0.3106], ["O", "4i", 0.0213, 0, 0.1817], ["O", "4i", 0.1491, 0, 0.8456], ["O", "4i", 0.3287, 0, 0.2012], ["O", "4i", 0.3405, 0, 0.5454], ["O", "8j", 0.1857, 0.256, 0.1901]], "relaxed_in": "r²SCAN+rVV10", "before_relaxation": {"source": "a measured one from the Crystallography Open Database", "space_group": "C2/m", "cell": {"a": 15.971, "b": 6.442, "c": 7.909, "beta": 116.46}, "sites": [["Li", "4i", 0.1026, 0, 0.0514], ["Li", "4i", 0.2821, 0, 0.9281], ["H", "4i", 0.1586, 0, 0.527], ["H", "4i", 0.4926, 0, 0.184], ["H", "8j", 0.1761, 0.309, 0.288], ["H", "8j", 0.242, 0.175, 0.261], ["C", "4i", 0.0165, 0, 0.3366], ["C", "4i", 0.0829, 0, 0.6789], ["C", "4i", 0.094, 0, 0.5138], ["C", "4i", 0.4126, 0, 0.3322], ["C", "4i", 0.4177, 0, 0.5309], ["C", "4i", 0.4952, 0, 0.3125], ["O", "4i", 0.0207, 0, 0.1821], ["O", "4i", 0.1486, 0, 0.8449], ["O", "4i", 0.3315, 0, 0.1966], ["O", "4i", 0.3399, 0, 0.5369], ["O", "8j", 0.1875, 0.2547, 0.1954]]}}, "values": {"formation_energy_eV_per_atom": -0.926, "energy_above_hull_meV_per_atom": 170, "cohesive_energy_eV_per_atom": 4.96, "band_gap_eV": 1.72, "gap_is_direct": false, "least_direct_gap_eV": 1.74, "density_g_per_cm3": 1.79, "volume_Å3_per_atom": 8.72, "magnetic_order": "none", "covalent_groups_of_non_metals_per_formula_unit": {"C6H2O4": 1, "H2O": 2}, "dimensions_of_bonding": 3, "is_polar": false, "nearest_neighbours_Å": {"H–O": 0.98, "H–C": 1.09, "C–O": 1.25, "Li–O": 1.91}, "neighbours": {"Li1": "5 O (1 at 1.96, 1 at 1.99 and 3 at 2.06 Å)", "Li2": "4 O (2 at 1.91 and 2 at 1.99 Å) [LiO₄ tetrahedron, angles 100 to 119°]", "H1 and H2": "1 C at 1.09 Å", "H3 and H4": "1 O at 0.98 Å, facing 1 O at 1.80 to 1.88 Å (O–H···O 145 to 164°)", "C1, C2, C4 and C5": "1 O at 1.25 to 1.27 Å and 2 C at 1.39 to 1.53 Å", "C3 and C6": "1 H at 1.09 Å and 2 C at 1.39 to 1.40 Å (C–C–C 121°)", "O1 and O2": "1 C at 1.25 to 1.26 Å and 2 Li at 1.91 to 2.06 Å", "O3": "1 C at 1.27 Å and 1 Li at 1.91 Å", "O4": "1 C at 1.26 Å", "O5": "2 H at 0.98 Å (107° apart) and 2 Li at 1.99 and 2.06 Å (Li–O–Li 125°)"}, "shortest_distances_of_other_pairs_Å": {"Li–Li": 2.94}, "lowest_mixture_of_other_formulas": [{"formula": "H2O", "space_group": "R-3", "share_of_atoms": 0.45, "formation_energy_eV_per_atom": -1.067, "structure_is_from": "the Materials Project"}, {"formula": "Li2CO3", "space_group": "C2/c", "share_of_atoms": 0.3, "formation_energy_eV_per_atom": -2.05, "structure_is_from": "the Materials Project"}, {"formula": "C", "share_of_atoms": 0.25}], "energy_above_that_mixture_meV_per_atom": 170}, "measured": ["Measured at an unlisted temperature: a = 15.971 Å, b = 6.442 Å, c = 7.909 Å and β = 116.46° (Molčanov et al., CrystEngComm, 2012; COD 7208892). The relaxed volume is 4.2% smaller. In the measured cell, the relaxed fractional coordinates put every atom but H within 0.07 Å of its measured place, and every H within 0.13 Å. A measured place of H is often rough, above all where it was found with X-rays, which hardly see H and put it too near the atom that it is bonded to.", "Measured: volume 9.11 Å³/atom (293 K, diffraction).", "Measured: volume 9.07 Å³/atom (273 K, diffraction)."], "notes_on_the_results": {"notes": ["Through its 5 O, Li1 shares an edge with 1 Li, and corners with 3 Li (Li–O–Li 117 to 125°). Through its 4 O, Li2 shares corners with 3 Li (Li–O–Li 117 to 125°). That count leaves out C.", "The relaxed crystal is itself among the listed phases, and the Materials Project or the COD lists a sample in its space group.", "No moments survive from a start with parallel spins.", "The band gap is indirect, from a point near k = (0, 0.56, 0) to a point near k = (0, 0.36, 0). At their nearest, the two edges' k-points lie 0.20 Å⁻¹ apart. The least direct gap lies at a point near k = (0.02, 0.4, −0.01). Here k is in the reciprocal axes of the conventional cell."]}, "run_times": {"relaxation_and_ground_state": ["The learned potential PET-MAD, first guess at the structure, which DFT may not use (40 atoms): 15 s on 4 vCPUs (Intel Xeon).", "r²SCAN+rVV10 single point, 2 runs (40 atoms): 11 s (120 k-points) and 15 s (36 k-points, spin-polarised) on 16 vCPUs.", "r²SCAN+rVV10 relaxation (40 atoms, 36 k-points, 7 steps): 15 s on 16 vCPUs (AMD EPYC).", "r²SCAN+rVV10 single point with band energies, 4 runs (40 atoms, 36 k-points): from 5 s (bands at 15 k-points) to 13 s (bands at 44 k-points) on 16 vCPUs (AMD EPYC), summing to 44 s.", "Together these used 24 vCPU-minutes."]}}